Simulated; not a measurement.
{"formula": "NiPd4Al", "space_group": "Cmmm", "property": "electric field gradients and quadrupole couplings", "method": {"name": "r²SCAN", "program": "our DFT code", "known_error": "In our tests on 74 crystals, none a known magnet or with a U, 83 quadrupole couplings lay typically 10% from the measured ones, but small ones can be far off, and in four salts with nearly degenerate d orbitals Fe's Mössbauer splittings were mostly 1.6 to 3 times too large."}, "notes": ["The gradients are for atoms at rest. Vzz is the tensor's principal value of largest size. A coupling is the size of eQVzz/h, for the isotope's tabulated quadrupole moment Q (Stone, IAEA, INDC(NDS)-0833, 2021). A site's number counts its element's sites in the structure's order.", "The gradient at Ni is less sure than the known error says. In our repeats of gradients over 0.3 × 10²¹ V/m² that passed our other checks, our DFT code's and VASP's sizes differed by over a quarter at 17 of 48 sites of Ni and 12 of 44 of Ir, against 4% of all others.", "The gradients are those of the magnetic state, whose order, uneven filling of the orbitals or slight distortion can give a site a gradient or an asymmetry that the structure's symmetry forbids. Where it makes a site's atoms differ, the largest is given. An NQR line leaves out the hyperfine field of that order, which would split it.", "The remaining notes are on the crystal's structure and ground state.", "r²SCAN can give a metal moments that are too large, or that the real one lacks, and can choose the wrong order."], "caution": "Some of these results are doubtful; see the notes after them.", "structure": {"cell": {"a": 3.989, "b": 10.472, "c": 3.994}, "sites": [["Ni", "2a", 0, 0, 0], ["Pd", "4i", 0, 0.3456, 0], ["Pd", "4j", 0, 0.1541, 0.5], ["Al", "2c", 0.5, 0, 0.5]], "relaxed_in": "r²SCAN", "starting_structure": "a calculated one from the Alexandria database"}, "values": {"sites": {"Ni": {"Vzz_1e21_V_per_m2": -3.14, "asymmetry": 0.85, "isotope": "61Ni", "quadrupole_coupling_size_MHz": 12.3, "highest_NQR_line_MHz": 6.85}, "Pd1": {"Vzz_1e21_V_per_m2": 2.85, "asymmetry": 0.06, "isotope": "105Pd", "quadrupole_coupling_size_MHz": 45.6, "highest_NQR_line_MHz": 13.7}, "Pd2": {"Vzz_1e21_V_per_m2": 2.32, "asymmetry": 0.67, "isotope": "105Pd", "quadrupole_coupling_size_MHz": 37.0, "highest_NQR_line_MHz": 10.3}, "Al": {"Vzz_1e21_V_per_m2": -0.55, "asymmetry": 0.42, "Vzz_axis": "along b", "isotope": "27Al", "quadrupole_coupling_size_MHz": 1.93, "highest_NQR_line_MHz": 0.562}}}, "ground_state": {"method": "r²SCAN", "program": "our DFT code", "energy_above_hull_meV_per_atom": 6, "magnetic_order": "antiferromagnetic"}, "notes_on_the_results": {"notes": ["By Löwdin's projections, Al's p orbital along the axis of Vzz holds 0.77 electrons, and the two across it 0.74 each on average. These counts move charge from anions to cations, so they compare only between sites with like neighbours, and to about 0.03 electron. In our tests an imbalance of under 0.2 electron followed the gradient poorly.", "The gradient at Pd1 and Pd2 is what is left of large parts that cancel. In our repeats of gradients over 0.3 × 10²¹ V/m² that passed our other checks, our DFT code's and VASP's sizes differed by over a quarter at 3 of 36 sites of Pd and 12 of 55 of Pt.", "At Ni, Pd1 and Pd2, a coarser mesh of k-points may change the gradient by up to a quarter, or by 0.04 × 10²¹ V/m² where it is small.", "Where the asymmetry is near 1, Vzz's sign and axis say little."]}, "run_times": {"this_property": ["Our DFT code, r²SCAN single point with electric field gradients, 2 runs (12 atoms, spin-polarised): 31 s (560 k-points) and 51 s (1,170 k-points) on 16 vCPUs (AMD EPYC).", "Our DFT code, r²SCAN single point (12 atoms, 560 k-points, spin-polarised): 39 s on 16 vCPUs (AMD EPYC).", "Together these used 32 vCPU-minutes."]}}